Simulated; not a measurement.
{"formula": "Ca4SiP4", "space_group": "P4_2/nmc", "property": "Bader charges", "method": {"name": "r²SCAN, with Bader's analysis of the density", "program": "our DFT code", "known_error": "In our tests on over 100 crystals, our DFT code's and VASP's mean charges of an element differed by 0.01 e in the median, and by about 0.3 e at most, in perchlorates, where our DFT code's match a calculation with all the electrons."}, "notes": ["A Bader charge is not an oxidation state: in a salt it's usually smaller, and in an alloy it also counts how the atoms share the space.", "Our own script averages the atoms' charges, and gives any maximum of the density on a bond between two like atoms of a non-metal or metalloid to those atoms."], "caution": "The crystal's structure or ground state is in some doubt; see the notes after the results.", "values": {"mean_charges_e": {"Ca": 1.45, "Si": 1.84, "P": -1.91}, "mean_basin_volumes_Å3": {"Ca": 14.2, "Si": 8.6, "P": 35.7}}, "structure": {"origin_choice": 2, "cell": {"a": 8.256, "c": 6.116}, "sites": [["Ca", "8g", 0.25, 0.0196, 0.5696], ["Si", "2a", 0.75, 0.25, 0.75], ["P", "8g", 0.25, 0.5224, 0.0435]], "relaxed_in": "r²SCAN", "starting_structure": "a calculated one from the Alexandria database"}, "ground_state": {"method": "r²SCAN", "program": "our DFT code", "energy_above_hull_meV_per_atom": 29, "magnetic_order": "none"}, "notes_on_the_results": {"notes": ["The remaining notes are on the crystal's structure and ground state.", "The crystal lies 29 meV per atom above another structure of this formula, one from the Materials Project in space group P-43n.", "At its size, the gap in r²SCAN is typically 20 to 40% too narrow, by our tests, and can be under half the real one."]}, "run_times": {"this_property": ["Our DFT code, r²SCAN single point with Bader charges (18 atoms, 96 k-points): 21 s on 4 vCPUs (AMD EPYC)."]}}